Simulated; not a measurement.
{"title": "Next cycle's ligand exchange, on α-cristobalite SiO₂(101) with 4.9 single silanols per nm²: first GaMe₃ binds at O–H and loses Me as CH₄; then H₂O replaces the grafted group's Me with OH, releasing CH₄ (twice); and in this step TiCl₄ binds at the grafted group's O–H and loses Cl as HCl", "sort": "next cycle's ligand exchange", "process": "Steps of this sort occur in a precursor's half-cycle of atomic layer deposition. These molecules and this surface are one of many combinations that were calculated for comparison, and need not be a working process.", "equation": "Ga–O–H* + TiCl₄ → Ga–O–TiCl₃* + HCl", "notation": "A star marks what is bound to the surface. The atoms before a grafted atom count the surface's hydrogens that its ligands have taken, and it may be bonded to more. Me is methyl.", "surface": "α-cristobalite SiO₂(101) with 4.9 single silanols per nm², carrying the product of O–H* + GaMe₃ → O–GaMe₂* + CH₄, and then of O–GaMe₂* + H₂O → O–GaMe(OH)* + CH₄, and then of O–GaMe(OH)* + H₂O → O–Ga(OH)₂* + CH₄. Its Ga atom is bonded to one O and one OH of the face's own", "molecules": ["GaMe₃, trimethylgallium (TMGa)", "H₂O, water", "TiCl₄, titanium tetrachloride", "HCl, hydrogen chloride"], "series": [{"series": "on α-cristobalite SiO₂(101) with 4.9 single silanols per nm²: first GaMe₃ binds at O–H and loses Me as CH₄; then H₂O replaces the grafted group's Me with OH, releasing CH₄ (twice); and in this step MCl₄ binds at the grafted group's O–H and loses Cl as HCl", "what_changes": "the central atom M", "here": "Ti"}, {"series": "on α-cristobalite SiO₂(101) with 4.9 single silanols per nm²: first GaMe₃ binds at O–H and loses Me as CH₄; then H₂O replaces the grafted group's Me with OH, releasing CH₄ (twice); and in this step TiL₄ binds at the grafted group's O–H and loses L as HL", "what_changes": "the ligand L", "here": "Cl"}, {"series": "on α-cristobalite SiO₂(101) with 4.9 single silanols per nm², at a grafted M–OH: TiCl₄ binds at O–H and loses Cl as HCl", "what_changes": "the hydroxide or amide that is grafted beneath", "here": "Ga(OH)₂"}], "method": {"slab": "The slab was cut from the bulk crystal, with two sheets of tetrahedra. Its lowest layers are held at the bulk's places, and their cut bonds are capped with H. Its top was annealed with the learned potential PET-MAD-S 1.6, and r²SCAN+rVV10 then chose among several forms. The cell has r²SCAN+rVV10's own lattice constants. For this record DFT relaxed all but the 40 held atoms of the slab's 116 (GaSi₃₂H₁₇O₆₆), in a periodic cell of 12.86 by 12.86 Å at 99° (1.63 nm²) that is 25 Å high. Any DFT that went into making the slab beforehand, as for its lattice constants, was done in our DFT code, another plane-wave PAW code.", "dft": "Plane-wave PAW DFT in VASP 6.6.1, with a cutoff of 500 eV, the Γ point alone, Gaussian smearing of 0.01 eV and a dipole correction. Each gas is one molecule in a box, at the same cutoff. The PAW datasets are VASP's Cl_h, Ga_d, H_GW, O_GW_new, Si and Ti_sv_GW, whose projectors are applied in real space on slabs. Structures were converged on r²SCAN+rVV10's own forces, to 0.03 eV/Å unless a doubt says otherwise, by our optimiser, in which a learned potential only chooses the next point. Each energy is then a single point from a fresh start, with its total moment held at a whole number. Where a closed shell on a slab had orbitals that polarise easily, or a narrow gap, a start with opposed moments was tried too, and a triplet if that won, if the gap was narrow or, in r²SCAN+rVV10, if one atom had filled and empty levels close together. A molecule with a small gap was tried at other total moments. Other methods began from r²SCAN+rVV10's moments, and on a slab kept an open shell's total. The lowest state is given, and that search can miss a lower one. The values in HSE06-D3(BJ), rev-vdW-DF2 and RPBE are such single points on r²SCAN+rVV10's structures, and not those methods' own minima or saddles. RPBE has no dispersion term, so can put a state that dispersion binds, as it does a large adsorbed molecule, far too high. Short launches in RPBE start each run, seed its spins, and print the charges of r²SCAN+rVV10's orbitals, which they then hold still. Their energies and forces, of which VASP can warn, aren't used.", "search": "Paths were searched with the potential PET-MAD (PET-MAD-S 1.6, learned from r²SCAN without spin), with D3(BJ) added. From 6 choices of reacting atoms it relaxed 224 poses with the bonds half made, tried to climb from 32 of them to saddles, and drove the bonds from 20 other starts, and found 45 paths, repeats included. The choices were of these sorts: at an OH bonded to one Ga, with that group's own hydrogen; at an OH bonded to one Ga, with the proton of a neighbour, an OH bonded to one Ga. A second learned potential made 170 further searches for saddles and relaxed 200 poses of the adsorbed gas. 5 of the lowest paths were then tried in DFT. The record gives one that runs downhill from the gas if there is one, and otherwise the lowest, preferring those without side reactions. Each saddle has a negative curvature in DFT, and was followed down on both sides. A lower path, or another reaction altogether, may exist. Any barrier between the gas and the path's start wasn't searched for in DFT.", "zero_point_terms": "They are harmonic, from the vibrations of 8 atoms at and around the reacting bonds, with all the others held. Each is for r²SCAN+rVV10's own states, and needn't suit a method whose value is between others. DFT's are from central differences of 0.03 Å, which soften the turning of an X–H, so that a free H₂'s or HF's reads up to about 200i cm⁻¹. "}, "known_errors": ["This sort of step missed our check against measurements. Against 4 measured apparent activation energies, of silanes with silica's OH and of water with Al–CH₃, with zero-point terms added, r²SCAN+rVV10 was off by 0.27 eV on average (31% of their mean size), and too low in 2. On the same structures the error was 0.26 eV (30%) in HSE06-D3(BJ), 0.28 eV (33%) in rev-vdW-DF2, 0.48 eV (56%) in RPBE. Of 5 differences over 0.3 eV between those cases, r²SCAN+rVV10 had the right sign in 3, and was off by 0.45 eV (55%) on average. One reference was measured in supercritical CO₂, and one is our slope through two measured rates. No barrier of a metal precursor, or on a nitride, was checked. As a rough test of energies, one molecule's ligand exchanges in r²SCAN+rVV10 released this share of a whole cycle's measured heat, which includes the film's condensation: 72% for Al₂O₃. These checks, and any counts of repeated searches, are from calculations in our DFT code, another code. On our DFT code's structures for 81 cases, VASP's barriers and energies differed from that code's by a mean 0.016 eV in r²SCAN+rVV10 (1.4% of their mean size), by 0.009 eV or less in HSE06-D3(BJ) and RPBE (under 1%), and by 0.031 eV in rev-vdW-DF2 (3%). In the 38 quickest of 64 cases that were repeated whole, r²SCAN+rVV10's values differed by a median 0.013 eV (1%). But three of those searches ended with another path or site, and had values up to fourfold, or 1.5 eV, apart.", "In 97 random steps of this kind, searched with one potential, a second search with twice the tries found a path more than 0.1 eV lower, or one with no barrier, in 16, where barriers averaged 0.9 eV. Three slower ones hadn't ended, and neither search can find a mechanism that wasn't among its routes.", "In our DFT code, a finer k-mesh moved barriers and reaction energies by under 0.01 eV on average (under 1%), and by 0.17 eV at most.", "Energies are electronic ones, extrapolated to no smearing, with no zero-point, thermal or entropy terms and no spin–orbit coupling. They hold for this slab and coverage, and the slab's size wasn't varied for this case."], "doubts": ["Some of these results are doubtful; see the notes after them."], "reacting_bonds": {"site_and_mechanism": "at an OH bonded to one Ga, with that group's own hydrogen", "bonds_to_form": ["H116–Cl118", "Ti117–O114"], "bonds_to_break": ["O114–H116"], "bonds_free_to_break_or_stay": ["Ti117–Cl118"]}, "outcome": "One saddle was found on the path.", "values": [{"quantity": "barrier", "definition": "The energy of the saddle less that of the adsorbed complex. The path itself starts 0.21 eV above the latter, and no barrier between those two was calculated.", "eV": {"r²SCAN+rVV10": 0.76, "HSE06-D3(BJ)": 0.77, "rev-vdW-DF2": 0.64, "RPBE": 0.2}, "agreement": "The slab's 3 methods with dispersion span 0.13 eV, or 17% of r²SCAN+rVV10's value.", "zero_point_term_to_add_eV": {"r²SCAN+rVV10": -0.15}}, {"quantity": "saddle's energy from the gas", "definition": "The energy of the saddle less that of the reactants apart. It's negative where the saddle lies below the gas's level.", "eV": {"r²SCAN+rVV10": -0.4, "HSE06-D3(BJ)": -0.41, "rev-vdW-DF2": -0.3, "RPBE": 0.38}, "agreement": "The slab's 3 methods with dispersion agree on the sign, and span 0.11 eV, or 27% of r²SCAN+rVV10's value. RPBE, without dispersion, has the opposite sign to r²SCAN+rVV10.", "zero_point_term_to_add_eV": {"r²SCAN+rVV10": -0.1}}, {"quantity": "reverse barrier", "definition": "The energy of the saddle less that of the path's end.", "eV": {"r²SCAN+rVV10": 0.32, "HSE06-D3(BJ)": 0.41, "rev-vdW-DF2": 0.32, "RPBE": 0.44}, "agreement": "The slab's 3 methods with dispersion span 0.09 eV, or 28% of r²SCAN+rVV10's value.", "zero_point_term_to_add_eV": {"r²SCAN+rVV10": -0.04}}, {"quantity": "largest rise", "definition": "Each method's own largest rise from one state to a later one, between the reactants and the products, among the states that it calculated. In r²SCAN+rVV10 it's from the adsorbed complex to the saddle.", "eV": {"r²SCAN+rVV10": 0.76, "HSE06-D3(BJ)": 0.77, "rev-vdW-DF2": 0.64, "RPBE": 0.38}, "agreement": "The slab's 3 methods with dispersion span 0.13 eV, or 17% of r²SCAN+rVV10's value.", "zero_point_term_to_add_eV": {"r²SCAN+rVV10": -0.15}}, {"quantity": "adsorption energy", "definition": "The energy of the adsorbed complex less that of the reactants apart. It's negative where the gas binds, before it reacts. Only places near the reacting sites were searched.", "eV": {"r²SCAN+rVV10": -1.16, "HSE06-D3(BJ)": -1.17, "rev-vdW-DF2": -0.95, "RPBE": 0.18}, "agreement": "The slab's 3 methods with dispersion agree on the sign, and span 0.22 eV, or 19% of r²SCAN+rVV10's value. RPBE, without dispersion, has the opposite sign to r²SCAN+rVV10.", "zero_point_term_to_add_eV": {"r²SCAN+rVV10": 0.05}}, {"quantity": "reaction energy", "definition": "The energy of the products apart less that of the reactants apart. It's negative where the step releases energy. The surface after was relaxed from this path's end, and may not be in its lowest form.", "eV": {"r²SCAN+rVV10": -0.4, "HSE06-D3(BJ)": -0.49, "rev-vdW-DF2": -0.34, "RPBE": -0.13}, "agreement": "The slab's 3 methods with dispersion agree on the sign, and span 0.15 eV, or 37% of r²SCAN+rVV10's value. RPBE, without dispersion, has the same sign as r²SCAN+rVV10.", "zero_point_term_to_add_eV": {"r²SCAN+rVV10": -0.11}}, {"quantity": "reaction energy to the lowest product found", "definition": "The same equation's energy, to the lowest product of a separate search over sites and conformers, which a learned potential proposed and DFT relaxed. No path to that product was calculated. This case's series take this value. Its route or site, before it relaxed: at an OH on Ga, with the proton of a neighbour, an OH bonded to one Ga and one Si, with the protons on and beside the graft free to move. In it O97 is bonded to H115 and Si73; O103 is bonded to Si81 and Ga110; O104 is bonded to H112 and Si82; O111 is bonded to H113, Ga110 and Ti117; H112 is bonded to O104; H113 is bonded to O111; O114 is bonded to H116, Ga110 and Ti117; H115 is bonded to O97; H116 is bonded to O114; Ti117 is bonded to O111, O114, Cl120, Cl121 and Cl119. It's the lower of the two in r²SCAN+rVV10, but in RPBE the product of the plain reaction energy lies lower.", "eV": {"r²SCAN+rVV10": -0.53, "HSE06-D3(BJ)": -0.55, "rev-vdW-DF2": -0.4, "RPBE": -0.09}, "agreement": "The slab's 3 methods with dispersion agree on the sign, and span 0.15 eV, or 28% of r²SCAN+rVV10's value. RPBE, without dispersion, has the same sign as r²SCAN+rVV10."}, {"quantity": "reaction energy before anything leaves", "definition": "The energy of the path's end less that of the reactants apart.", "eV": {"r²SCAN+rVV10": -0.72, "HSE06-D3(BJ)": -0.81, "rev-vdW-DF2": -0.62, "RPBE": -0.06}, "agreement": "The slab's 3 methods with dispersion agree on the sign, and span 0.19 eV, or 26% of r²SCAN+rVV10's value. RPBE, without dispersion, has the same sign as r²SCAN+rVV10.", "zero_point_term_to_add_eV": {"r²SCAN+rVV10": -0.06}}, {"quantity": "desorption energy of what leaves", "definition": "The energy of the products apart less that of the path's end. It includes the surface's relaxation afterwards, and no barrier to it was searched for.", "eV": {"r²SCAN+rVV10": 0.31, "HSE06-D3(BJ)": 0.33, "rev-vdW-DF2": 0.28, "RPBE": -0.07}, "agreement": "The slab's 3 methods with dispersion agree on the sign, and span 0.05 eV, or 16% of r²SCAN+rVV10's value. RPBE, without dispersion, has the opposite sign to r²SCAN+rVV10.", "zero_point_term_to_add_eV": {"r²SCAN+rVV10": -0.05}}], "rate_constants": {"about": "log₁₀ of rates in s⁻¹ over one saddle at one site, by harmonic transition-state theory. Each takes its method's energies, and r²SCAN+rVV10's quantum vibrations of the atoms that the zero-point terms cover, with those under 50 cm⁻¹ raised to that. The spread is that of the methods with dispersion. It isn't the whole error, since tunnelling, other paths, anharmonic motion and the other atoms' entropy are left out. None is given where a barrier is too low for the theory, or from a molecule that the method binds by under 3kT. They haven't been checked against measurements, and aren't rates of growth or etching.", "tables": [{"of": "From the gas over the saddle. It's for a free site and an ideal gas at 1 Torr, and holds while adsorbed molecules mostly desorb again. None is given where they would mostly fill the site.", "rates": [{"celsius": 300, "log10_per_second": {"r²SCAN+rVV10": null, "HSE06-D3(BJ)": null, "rev-vdW-DF2": 4.0, "RPBE": -2.0}}, {"celsius": 400, "log10_per_second": {"r²SCAN+rVV10": 4.2, "HSE06-D3(BJ)": 4.3, "rev-vdW-DF2": 3.5, "RPBE": -1.6}, "spread_in_decades": 0.8}]}, {"of": "From the adsorbed complex over the saddle. The molecule can desorb instead, so this doesn't rank gases by how readily they react.", "rates": [{"celsius": 100, "log10_per_second": {"r²SCAN+rVV10": 5.0, "HSE06-D3(BJ)": 4.9, "rev-vdW-DF2": 6.6, "RPBE": null}, "spread_in_decades": 1.7}, {"celsius": 200, "log10_per_second": {"r²SCAN+rVV10": 6.8, "HSE06-D3(BJ)": 6.7, "rev-vdW-DF2": 8.1, "RPBE": null}, "spread_in_decades": 1.4}, {"celsius": 300, "log10_per_second": {"r²SCAN+rVV10": 8.0, "HSE06-D3(BJ)": 7.9, "rev-vdW-DF2": 9.0, "RPBE": null}, "spread_in_decades": 1.1}, {"celsius": 400, "log10_per_second": {"r²SCAN+rVV10": 8.8, "HSE06-D3(BJ)": 8.8, "rev-vdW-DF2": 9.7, "RPBE": null}, "spread_in_decades": 0.9}]}, {"of": "Backwards from the path's end over the saddle. The molecule can desorb instead, so this doesn't rank gases by how readily they react.", "rates": [{"celsius": 100, "log10_per_second": {"r²SCAN+rVV10": 8.2, "HSE06-D3(BJ)": 7.0, "rev-vdW-DF2": 8.2, "RPBE": null}, "spread_in_decades": 1.2}, {"celsius": 200, "log10_per_second": {"r²SCAN+rVV10": 9.0, "HSE06-D3(BJ)": 8.0, "rev-vdW-DF2": 9.0, "RPBE": null}, "spread_in_decades": 1.0}, {"celsius": 300, "log10_per_second": {"r²SCAN+rVV10": 9.4, "HSE06-D3(BJ)": 8.6, "rev-vdW-DF2": 9.5, "RPBE": null}, "spread_in_decades": 0.9}, {"celsius": 400, "log10_per_second": {"r²SCAN+rVV10": 9.8, "HSE06-D3(BJ)": 9.1, "rev-vdW-DF2": 9.8, "RPBE": null}, "spread_in_decades": 0.7}]}]}, "notes": ["In the search for the lowest product the protons around the graft could move. So its bridging O usually keeps an H, with a neighbouring group having lost one instead, and the graft can gain a further bond to the surface. The equation shows neither.", "HSE06-D3(BJ)'s exact exchange is on VASP's coarser grid (PRECFOCK = Fast). "], "states": {"about": "All of these are r²SCAN+rVV10's, unless a key names another method. An atom's number is its place in the cell, and a bonded neighbour is any atom within about 1.3 times the sum of the covalent radii, which at a saddle can be a mere contact. Energies count from the surface before the step, with any arriving gas far away. An imaginary wavenumber is from DFT's curvature along a direction that the optimiser's model gave, so its size is roughly a lower limit. Stiff vibrations are the harmonic ones above 1300 cm⁻¹, of the atoms around the reacting bonds alone. A slab's gap and edges are those of the whole thin slab at its k-points, surface states and underside included, so they aren't the material's own. Where a molecule has no bound empty level, its LUMO is a state of its box. The dipole is the whole cell's, and is positive where its positive end is on top. Bader's charges are from VASP's smooth valence density, in basins that critic2 found, and in tests lay up to 0.23 e from those of our DFT code (about 6% of Si's, and 10% of H's). ", "in_order": [{"state": "the surface before the step", "is": "a minimum", "lengths_Å": {"O114–H116": 0.96}, "stiff_vibrations_per_cm": [3814], "bonded_neighbours_Å": {"O114": "H116 0.96, Ga110 1.82", "H116": "O114 0.96"}, "bader_charges_e": {"O114": -1.29, "H116": 0.65}, "gap_eV": {"r²SCAN+rVV10": 6.06, "HSE06-D3(BJ)": 7.14}, "band_edges_from_the_vacuum_eV": {"r²SCAN+rVV10": {"highest_filled": -7.76, "lowest_empty": -1.7}, "HSE06-D3(BJ)": {"highest_filled": -8.66, "lowest_empty": -1.53}}, "dipole_e_Å": 0.15}, {"state": "the arriving gas", "is": "a molecule of TiCl₄", "lengths_Å": {"Ti117–Cl118": 2.17}, "bonded_neighbours_Å": {"Ti117": "Cl121 2.17, Cl120 2.17, Cl118 2.17, Cl119 2.17", "Cl118": "Ti117 2.17"}, "bader_charges_e": {"Ti117": 2.01, "Cl118": -0.5}, "homo_lumo_gap_eV": {"r²SCAN+rVV10": 4.08, "HSE06-D3(BJ)": 5.12}}, {"state": "the adsorbed complex", "is": "a minimum off the path, the lowest that was found with the gas whole, which may lie at another site", "energy_eV": -1.16, "lengths_Å": {"Ti117–Cl118": 2.22, "Ti117–O114": 2.12, "Ti117–O97": 2.36}, "stiff_vibrations_per_cm": [3691], "bonded_neighbours_Å": {"O97": "H115 0.98, Si73 1.66, Ti117 2.36", "O114": "H116 0.97, Ga110 1.86, Ti117 2.12", "Ti117": "O114 2.12, O97 2.36, Cl121 2.19, Cl118 2.22, Cl119 2.26, Cl120 2.38", "Cl118": "Ti117 2.22"}, "bader_charges_e": {"O97": -1.51, "O114": -1.3, "Ti117": 2.13, "Cl118": -0.52, "sum over the atoms from the gas": -0.04}, "gap_eV": {"r²SCAN+rVV10": 3.29, "HSE06-D3(BJ)": 4.33}, "dipole_e_Å": -0.48, "other_bonds_since_the_reactants": "O97–Ti117 formed"}, {"state": "the path's start", "is": "a minimum", "energy_eV": -0.96, "lengths_Å": {"H116–Cl118": 2.42, "Ti117–O114": 2.03, "O114–H116": 0.97, "Ti117–Cl118": 2.33}}, {"state": "the saddle", "is": "a saddle", "energy_eV": -0.4, "lengths_Å": {"H116–Cl118": 1.58, "Ti117–O114": 1.85, "O114–H116": 1.18, "Ti117–Cl118": 3.08}, "angles_deg": {"O114–H116–Cl118": 156, "Ti117–Cl118–H116": 46, "H116–O114–Ti117": 97, "Cl118–Ti117–O114": 60}, "imaginary_wavenumber_per_cm": 346, "stiff_vibrations_per_cm": [1329], "bonded_neighbours_Å": {"O114": "H116 1.18, Ti117 1.85, Ga110 1.87", "H116": "O114 1.18, Cl118 1.58", "Ti117": "O114 1.85, Cl121 2.17, Cl120 2.18, Cl119 2.20", "Cl118": "H116 1.58"}, "bader_charges_e": {"O114": -1.2, "H116": 0.56, "Ti117": 2.08, "Cl118": -0.62}, "gap_eV": {"r²SCAN+rVV10": 3.08, "HSE06-D3(BJ)": 4.13}, "dipole_e_Å": -0.16}, {"state": "the path's end", "is": "a minimum", "energy_eV": -0.72, "lengths_Å": {"H116–Cl118": 1.3, "Ti117–O114": 1.74, "O114–H116": 1.88, "Ti117–Cl118": 4.03}, "stiff_vibrations_per_cm": [2667], "bonded_neighbours_Å": {"O114": "Ti117 1.74, Ga110 1.86", "H116": "Cl118 1.30", "Ti117": "O114 1.74, Cl121 2.18, Cl119 2.20, Cl120 2.21", "Cl118": "H116 1.30"}, "bader_charges_e": {"O114": -1.12, "H116": 0.38, "Ti117": 2.06, "Cl118": -0.37}, "gap_eV": {"r²SCAN+rVV10": 3.78, "HSE06-D3(BJ)": 5.13}, "dipole_e_Å": -0.06}, {"state": "the surface after the step", "is": "a minimum", "lengths_Å": {"Ti117–O114": 1.72}, "bonded_neighbours_Å": {"O114": "Ti117 1.72, Ga110 1.84", "Ti117": "O114 1.72, Cl121 2.19, Cl119 2.21, Cl120 2.24"}, "bader_charges_e": {"O114": -1.07, "Ti117": 2.07}, "gap_eV": {"r²SCAN+rVV10": 4.07, "HSE06-D3(BJ)": 5.4}, "band_edges_from_the_vacuum_eV": {"r²SCAN+rVV10": {"highest_filled": -8.32, "lowest_empty": -4.25}, "HSE06-D3(BJ)": {"highest_filled": -9.19, "lowest_empty": -3.79}}, "dipole_e_Å": -0.22}, {"state": "the leaving gas", "is": "a molecule of HCl", "lengths_Å": {"H116–Cl118": 1.28}, "stiff_vibrations_per_cm": [2976], "bonded_neighbours_Å": {"H116": "Cl118 1.28", "Cl118": "H116 1.28"}, "bader_charges_e": {"H116": 0.3, "Cl118": -0.3}, "homo_lumo_gap_eV": {"r²SCAN+rVV10": 7.79, "HSE06-D3(BJ)": 8.31}}]}, "structures": {"about": "Positions in Å of the reacting groups and the atoms that hold them, with the vacuum along +z. The slab is periodic in its plane, so two bonded atoms may be printed a cell apart. The minima and saddles are r²SCAN+rVV10's.", "the path's start": "Ga110 2.86 11.62 14.95; O114 3.01 10.05 15.96; H116 2.54 9.31 15.55; Ti117 4.38 9.43 17.32; Cl118 3.65 7.38 16.50; Cl119 4.53 11.70 17.61; Cl120 6.45 9.18 16.66; Cl121 4.11 8.92 19.42", "the saddle": "Ga110 2.86 11.63 14.90; O114 3.14 10.35 16.22; H116 2.95 9.20 16.01; Ti117 4.45 10.10 17.51; Cl118 3.21 7.65 16.10; Cl119 4.82 12.20 18.03; Cl120 6.33 9.42 16.67; Cl121 3.84 9.13 19.35", "the path's end": "Ga110 2.86 11.70 14.96; O114 3.27 10.51 16.33; H116 2.64 8.76 16.03; Ti117 4.55 10.52 17.51; Cl118 2.54 7.49 15.77; Cl119 4.71 12.59 18.23; Cl120 6.38 10.01 16.37; Cl121 4.13 9.07 19.09"}, "notes_on_the_results": {"doubts": ["The prepared hydroxide is metastable. "]}, "run_times": ["search for the lowest product with the learned potential PET-MAD and D3(BJ), 4 runs (121 to 125 atoms): 436 to 689 s each on 16 vCPUs (AMD EPYC, Intel Xeon).", "first guesses at the step's saddles with the learned potential PET-MAD and D3(BJ), 4 runs (121 to 125 atoms): 324 to 611 s each on 16 vCPUs (AMD EPYC, Intel Xeon).", "relaxations with a learned potential, and not DFT, 5 runs (116 to 121 atoms): 26 to 51 s each on one shared H100.", "checks of the proposed structures with the learned potential PET-MAD and D3(BJ), 5 runs (121 to 125 atoms): 47 to 596 s each on 8 vCPUs (AMD EPYC, Intel Xeon).", "r²SCAN+rVV10 relaxation in VASP, with the learned potential PET-MAD choosing the steps, 26 runs (112 to 121 atoms): 299 to 1,668 s each on 32 vCPUs (AMD EPYC, Intel Xeon).", "r²SCAN+rVV10 single point in VASP, after a rough start in RPBE, 29 runs (112 to 121 atoms): 240 to 1,105 s each on 32 vCPUs (AMD EPYC, Intel Xeon).", "r²SCAN+rVV10 relaxation of a molecule in VASP, with the learned potential PET-MAD choosing the steps, 4 runs (2 to 13 atoms): 92 to 440 s each on 8 vCPUs (AMD EPYC, Intel Xeon).", "r²SCAN+rVV10 single point of a molecule in VASP, after a rough start in RPBE, 4 runs (2 to 13 atoms): 86 to 241 s each on 8 vCPUs (AMD EPYC, Intel Xeon).", "search for the step's paths with the learned potential PET-MAD and D3(BJ) (121 atoms): 5,324 s on 16 vCPUs (AMD EPYC).", "searches for saddles and their ends with a learned potential, and not DFT, 3 runs (121 atoms): 28 to 400 s each on one shared H100.", "turning groups about their bonds, with no energies: 3 s on 4 vCPUs (Intel Xeon).", "r²SCAN+rVV10 search for saddles and their ends in VASP, with the learned potential PET-MAD choosing the steps (121 atoms): 8,043 s on 32 vCPUs (AMD EPYC).", "relaxations with the learned potential PET-MAD and D3(BJ), 2 runs (119 atoms): 149 to 189 s each on 16 vCPUs (AMD EPYC, Intel Xeon).", "rev-vdW-DF2 single point in VASP, after a rough start in RPBE, 6 runs (116 to 121 atoms): 192 to 1,149 s each on 16 vCPUs (AMD EPYC, Intel Xeon).", "RPBE single point in VASP, after a rough start in RPBE, 6 runs (116 to 121 atoms): 188 to 732 s each on 16 vCPUs (AMD EPYC, Intel Xeon).", "HSE06-D3(BJ) single point in VASP, after a rough start in RPBE, 6 runs (116 to 121 atoms): 425 to 2,605 s each on 32 vCPUs (AMD EPYC, Intel Xeon).", "rev-vdW-DF2 single point of a molecule in VASP, after a rough start in RPBE, 2 runs (2 to 5 atoms): 24 to 841 s each on 8 vCPUs (AMD EPYC).", "RPBE single point of a molecule in VASP, after a rough start in RPBE, 2 runs (2 to 5 atoms): 14 to 155 s each on 8 vCPUs (AMD EPYC).", "HSE06-D3(BJ) single point of a molecule in VASP, after a rough start in RPBE, 2 runs (2 to 5 atoms): 20 to 67 s each on 8 vCPUs (AMD EPYC).", "r²SCAN+rVV10 force constants by finite differences in VASP, 5 runs (116 to 121 atoms): 2,701 to 7,831 s each on 32 vCPUs (AMD EPYC, Intel Xeon).", "r²SCAN+rVV10 force constants by finite differences in VASP, 2 runs (2 to 5 atoms): 188 to 1,065 s each on 8 vCPUs (AMD EPYC, Intel Xeon)."]}